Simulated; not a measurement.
{"material": "amorphous Si₀.₆Ca₀.₄O₁.₆ on Si₃Ge", "family": "amorphous insulators on silicon, germanium and other cubic channels", "design": {"channel": "Si3Ge", "host": "Si", "guest": "Ca", "share": 0.4, "nitrogen": 0}, "what": "one cell of amorphous Si₀.₆Ca₀.₄O₁.₆", "formula": "Ca18O72Si27", "method": "Quenched from the melt with the learned potential PET-MAD, which also gave the vibrations, and relaxed with its cell in r²SCAN (our DFT code). The gap with vibrations is from one snapshot, so its difference from the gap at rest is noisy. A gap is at Γ. It passes over one filled level for every 20 anions, and up to as many empty ones that are spread over fewer than ten atoms. The optical permittivity is from r²SCAN in VASP.", "check_against_measurements": {"summary": "This method failed its check, against internal photoemission from one group on 12 channels and photoemission from seven groups on silicon. Between channels, a change in the insulator's conduction edge over the channel's valence edge was 0.68 eV off (root mean square), where 0.5 was allowed and predicting no change gives 0.70. A change of insulator was 0.69 eV off for electrons, against 0.64, and 0.87 for holes, against 0.92. Without silica, both were about twice as far off as predicting no change. Against internal photoemission, the conduction edges of insulators other than silica lay 0.5 eV too low on silicon, on average, and 0.5 eV too high on germanium. Barriers for holes were 0.7 eV too high on average, and Al₂O₃'s and HfO₂'s on silicon 0.9 to 2.3 eV too high. Nine of the alloy channels weren't compared, SiGe among them. The channel's gap, which the barrier for electrons subtracts, is unchecked, as are the density, the permittivity and the bonds.", "properties": {}}, "caveats": ["By our own rule, a cell is partly crystallised if its cations' strongest Bragg peak is over half a perfect crystal's. Glassy ones have 0.15 to 0.4 of it, and some lie between.", "The hybrid's gaps of these glasses can miss those of real films by about 2 eV either way. Silica's is 9.9 eV against a measured 8.9 (Afanas'ev and Stesmans, 2000)."], "quench_ps": 13.8, "partly_crystallised": false, "density_g_cm3": 2.505, "optical_permittivity_zz": 2.416, "gap_ev": {"r2scan": 4.698, "hse06": 5.728, "dielectric_dependent_pbe0": 8.044, "dielectric_dependent_pbe0_with_vibrations": 7.895}, "cations": {"Ca": {"anions_around": 5.556, "median_bond_angstrom": 2.368}, "Si": {"anions_around": 4.0, "median_bond_angstrom": 1.63}}, "largest_force_left_ev_angstrom": 0.034, "structure_from_learned_potential": {"lattice_angstrom": [[12.122, 0.0, 0.0], [0.0, 12.122, 0.0], [0.0, 0.0, 12.122]], "sites_fractional": [["Ca", 0.58, 0.9923, 0.9023], ["O", 0.8404, 0.6776, 0.6651], ["Ca", 0.4196, 0.2215, 0.8871], ["O", 0.9375, 0.8778, 0.6219], ["O", 0.5755, 0.3438, 0.9699], ["O", 0.7259, 0.8692, 0.6365], ["O", 0.6953, 0.188, 0.0572], ["Si", 0.0501, 0.5013, 0.242], ["O", 0.6485, 0.1925, 0.3055], ["Ca", 0.7522, 0.4996, 0.6048], ["O", 0.6093, 0.3676, 0.6086], ["O", 0.2161, 0.2951, 0.4454], ["O", 0.5964, 0.1678, 0.8585], ["O", 0.7002, 0.0412, 0.4461], ["Si", 0.7866, 0.8513, 0.9131], ["O", 0.2714, 0.8215, 0.6739], ["O", 0.7546, 0.4813, 0.2438], ["O", 0.4757, 0.5229, 0.91], ["O", 0.9833, 0.0627, 0.7325], ["O", 0.9496, 0.7023, 0.3235], ["O", 0.4091, 0.9642, 0.1914], ["O", 0.9588, 0.465, 0.3362], ["O", 0.8062, 0.3771, 0.4523], ["O", 0.281, 0.5482, 0.8264], ["O", 0.8856, 0.4, 0.7256], ["Ca", 0.0477, 0.4178, 0.9915], ["Si", 0.666, 0.2438, 0.9424], ["O", 0.9881, 0.2778, 0.109], ["Ca", 0.8255, 0.5746, 0.0823], ["Si", 0.0683, 0.6854, 0.3823], ["Si", 0.3366, 0.3439, 0.4203], ["O", 0.4956, 0.4518, 0.1324], ["Si", 0.3702, 0.454, 0.8532], ["O", 0.616, 0.9773, 0.2478], ["O", 0.1214, 0.8054, 0.3947], ["O", 0.2809, 0.6106, 0.0428], ["Si", 0.8234, 0.7029, 0.3695], ["Si", 0.1185, 0.5904, 0.6145], ["O", 0.3727, 0.6933, 0.4641], ["O", 0.4261, 0.1417, 0.0558], ["O", 0.0476, 0.0805, 0.5212], ["Ca", 0.3585, 0.7778, 0.0653], ["Ca", 0.8816, 0.002, 0.4504], ["O", 0.5329, 0.9438, 0.7149], ["Si", 0.8074, 0.4225, 0.837], ["O", 0.0203, 0.0265, 0.1014], ["O", 0.2422, 0.0061, 0.0665], ["O", 0.0234, 0.2228, 0.3241], ["Si", 0.1837, 0.7859, 0.7599], ["O", 0.247, 0.5742, 0.5915], ["Ca", 0.0317, 0.3373, 0.462], ["O", 0.4878, 0.829, 0.349], ["O", 0.1595, 0.9742, 0.2645], ["Ca", 0.4049, 0.8724, 0.5774], ["Si", 0.3957, 0.7303, 0.336], ["Si", 0.4819, 0.396, 0.6188], ["Si", 0.8211, 0.4663, 0.356], ["Si", 0.9757, 0.9307, 0.7415], ["Ca", 0.5295, 0.256, 0.1799], ["O", 0.3276, 0.4832, 0.4133], ["O", 0.8806, 0.4918, 0.9236], ["Si", 0.14, 0.0436, 0.1458], ["Si", 0.8309, 0.7934, 0.6043], ["Ca", 0.9446, 0.6555, 0.838], ["O", 0.3889, 0.3137, 0.3029], ["O", 0.7961, 0.5843, 0.4279], ["O", 0.5612, 0.7272, 0.6836], ["O", 0.6712, 0.8265, 0.8403], ["O", 0.0881, 0.8766, 0.786], ["O", 0.8237, 0.7949, 0.4673], ["O", 0.6454, 0.5598, 0.0247], ["O", 0.7468, 0.7259, 0.2653], ["O", 0.1035, 0.6792, 0.7136], ["O", 0.4586, 0.5257, 0.5817], ["O", 0.1711, 0.1725, 0.1828], ["O", 0.9952, 0.5397, 0.1324], ["O", 0.8127, 0.0342, 0.262], ["Si", 0.0724, 0.2633, 0.2088], ["O", 0.3293, 0.3649, 0.9395], ["Si", 0.2173, 0.6189, 0.9256], ["Si", 0.2187, 0.8847, 0.3458], ["Si", 0.6168, 0.843, 0.7098], ["O", 0.09, 0.5898, 0.9265], ["O", 0.1303, 0.5939, 0.3036], ["Si", 0.9768, 0.137, 0.6182], ["Si", 0.0191, 0.3688, 0.7203], ["O", 0.4235, 0.3867, 0.7443], ["O", 0.71, 0.4964, 0.7875], ["O", 0.4221, 0.9361, 0.9781], ["O", 0.1322, 0.3927, 0.2216], ["O", 0.2327, 0.7486, 0.8817], ["O", 0.4275, 0.6304, 0.2595], ["O", 0.0556, 0.6336, 0.5043], ["O", 0.2848, 0.9498, 0.4378], ["O", 0.0622, 0.4707, 0.6374], ["Ca", 0.6022, 0.6076, 0.2087], ["Ca", 0.3258, 0.481, 0.1982], ["O", 0.5476, 0.7995, 0.1422], ["O", 0.7736, 0.3032, 0.887], ["Si", 0.6928, 0.0689, 0.3177], ["O", 0.8832, 0.8847, 0.8268], ["Ca", 0.1808, 0.1196, 0.4027], ["O", 0.0285, 0.2619, 0.6379], ["Ca", 0.7587, 0.8787, 0.1616], ["Ca", 0.8686, 0.1327, 0.1038], ["Si", 0.5158, 0.8925, 0.2311], ["Ca", 0.6983, 0.2258, 0.5051], ["O", 0.8215, 0.7383, 0.9735], ["O", 0.4132, 0.3195, 0.5311], ["O", 0.8536, 0.1488, 0.5738], ["O", 0.2909, 0.792, 0.2755], ["Ca", 0.6138, 0.6364, 0.8397], ["Si", 0.549, 0.4684, 0.0127], ["O", 0.0803, 0.3508, 0.8303], ["Si", 0.377, 0.0205, 0.07], ["Si", 0.3529, 0.5683, 0.5133], ["O", 0.7526, 0.9506, 0.9931]]}, "structure_after_r2scan": {"lattice_angstrom": [[11.973, -0.008, -0.159], [-0.008, 11.972, -0.01], [-0.159, -0.01, 12.174]], "sites_fractional": [["Ca", 0.5616, 0.0082, 0.8876], ["O", 0.8454, 0.6866, 0.6363], ["Ca", 0.3247, 0.2129, 0.8866], ["O", 0.9495, 0.8823, 0.6123], ["O", 0.5925, 0.3391, 0.9959], ["O", 0.735, 0.8835, 0.6314], ["O", 0.6891, 0.1385, 0.9586], ["Si", 0.0448, 0.4876, 0.2465], ["O", 0.6222, 0.1782, 0.2171], ["Ca", 0.6985, 0.5571, 0.6015], ["O", 0.6068, 0.3765, 0.6227], ["O", 0.2019, 0.3059, 0.4522], ["O", 0.5133, 0.1926, 0.8454], ["O", 0.7093, 0.1012, 0.4094], ["Si", 0.8061, 0.8424, 0.9084], ["O", 0.2995, 0.8098, 0.7047], ["O", 0.7457, 0.482, 0.2396], ["O", 0.4966, 0.5195, 0.8965], ["O", 0.9738, 0.0654, 0.7326], ["O", 0.9617, 0.701, 0.3443], ["O", 0.4316, 0.9919, 0.1969], ["O", 0.9489, 0.4636, 0.3376], ["O", 0.7931, 0.3838, 0.4514], ["O", 0.2841, 0.5574, 0.8386], ["O", 0.9227, 0.3664, 0.7643], ["Ca", 0.0401, 0.3978, 0.0007], ["Si", 0.6261, 0.2431, 0.9032], ["O", 0.979, 0.2497, 0.1096], ["Ca", 0.8269, 0.5637, 0.0817], ["Si", 0.0786, 0.6614, 0.3997], ["Si", 0.3207, 0.3586, 0.4238], ["O", 0.4826, 0.4675, 0.1251], ["Si", 0.3781, 0.4614, 0.8513], ["O", 0.6468, 0.9558, 0.2422], ["O", 0.149, 0.7724, 0.4279], ["O", 0.2605, 0.6118, 0.0535], ["Si", 0.8276, 0.7097, 0.3626], ["Si", 0.1352, 0.5823, 0.6313], ["O", 0.3825, 0.71, 0.4728], ["O", 0.3596, 0.1583, 0.0626], ["O", 0.0608, 0.0757, 0.5292], ["Ca", 0.3335, 0.7897, 0.0605], ["Ca", 0.8985, 0.074, 0.41], ["O", 0.5358, 0.931, 0.7066], ["Si", 0.8111, 0.4039, 0.8335], ["O", 0.0061, 0.9884, 0.1161], ["O", 0.2345, 0.9721, 0.1036], ["O", 0.0046, 0.2164, 0.338], ["Si", 0.1902, 0.7883, 0.7675], ["O", 0.266, 0.5862, 0.61], ["Ca", 0.0066, 0.3404, 0.4799], ["O", 0.5006, 0.8394, 0.3484], ["O", 0.1305, 0.9481, 0.2925], ["Ca", 0.4008, 0.8788, 0.584], ["Si", 0.4082, 0.7398, 0.3424], ["Si", 0.4775, 0.4028, 0.6191], ["Si", 0.809, 0.471, 0.3546], ["Si", 0.9847, 0.9304, 0.7336], ["Ca", 0.479, 0.2715, 0.165], ["O", 0.3149, 0.4989, 0.4239], ["O", 0.8588, 0.4313, 0.9547], ["Si", 0.1242, 0.0126, 0.1703], ["Si", 0.837, 0.8085, 0.5854], ["Ca", 0.9336, 0.6315, 0.8041], ["O", 0.3656, 0.3307, 0.3041], ["O", 0.7837, 0.5944, 0.4192], ["O", 0.605, 0.7121, 0.687], ["O", 0.6826, 0.847, 0.8405], ["O", 0.1105, 0.8984, 0.7693], ["O", 0.8159, 0.8115, 0.4504], ["O", 0.6476, 0.5619, 0.03], ["O", 0.7709, 0.729, 0.2441], ["O", 0.1064, 0.6874, 0.7112], ["O", 0.4744, 0.5352, 0.5733], ["O", 0.1506, 0.144, 0.2075], ["O", 0.9996, 0.531, 0.1331], ["O", 0.8211, 0.0658, 0.2343], ["Si", 0.054, 0.2438, 0.2191], ["O", 0.3484, 0.3757, 0.9447], ["Si", 0.2024, 0.6125, 0.9321], ["Si", 0.2167, 0.8711, 0.3659], ["Si", 0.6343, 0.8413, 0.7082], ["O", 0.0781, 0.5662, 0.9148], ["O", 0.1317, 0.5773, 0.3078], ["Si", 0.9953, 0.1407, 0.6225], ["Si", 0.0571, 0.3501, 0.7484], ["O", 0.4051, 0.4034, 0.732], ["O", 0.7662, 0.5193, 0.777], ["O", 0.4066, 0.9558, 0.9815], ["O", 0.1165, 0.3715, 0.2267], ["O", 0.2084, 0.7485, 0.8968], ["O", 0.4392, 0.6275, 0.2843], ["O", 0.0662, 0.5917, 0.5134], ["O", 0.2843, 0.9512, 0.4479], ["O", 0.0895, 0.466, 0.6803], ["Ca", 0.6024, 0.6203, 0.2032], ["Ca", 0.3191, 0.5025, 0.207], ["O", 0.5172, 0.7952, 0.1396], ["O", 0.7169, 0.3065, 0.8244], ["Si", 0.6927, 0.0853, 0.2778], ["O", 0.9039, 0.87, 0.8208], ["Ca", 0.1887, 0.1225, 0.4121], ["O", 0.0684, 0.2537, 0.6539], ["Ca", 0.8442, 0.89, 0.1743], ["Ca", 0.8512, 0.1187, 0.0555], ["Si", 0.5268, 0.8966, 0.2257], ["Ca", 0.7055, 0.2425, 0.5319], ["O", 0.8213, 0.7114, 0.9392], ["O", 0.4098, 0.3282, 0.5265], ["O", 0.883, 0.1882, 0.564], ["O", 0.2961, 0.7968, 0.2834], ["Ca", 0.6465, 0.6415, 0.8602], ["Si", 0.5513, 0.4675, 0.0141], ["O", 0.1282, 0.3164, 0.8539], ["Si", 0.3622, 0.0277, 0.0832], ["Si", 0.3598, 0.5833, 0.5188], ["O", 0.7992, 0.9293, 0.0055]]}, "run_times": ["r²SCAN and HSE06 on the channel's crystal in our DFT code (8 atoms): 120 s on 16 vCPUs (Intel Xeon).", "melt, quench and vibrations of the glass with PET-MAD, 6 runs (117 atoms): 1,856 to 2,880 s each on 4 vCPUs (AMD EPYC).", "r²SCAN relaxation of the glass in our DFT code, 6 runs (117 atoms): 149 to 402 s each on 16 vCPUs (AMD EPYC).", "levels of the glass in our DFT code, once with HSE06 and twice with dielectric-dependent PBE0, 6 runs (117 atoms): 276 to 575 s each on 16 vCPUs (AMD EPYC).", "melt and quench of the insulator on the channel with PET-MAD, 10 runs (234 atoms): 1,043 to 1,129 s each on 16 vCPUs (AMD EPYC).", "r²SCAN relaxation of the stack in our DFT code, 10 runs (234 atoms): 159 to 394 s each on 16 vCPUs (AMD EPYC, Intel Xeon)."]}